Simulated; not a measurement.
{"formula": "Ba3La4O9", "space_group": "R3", "property": "surface energy and band edges", "of": {"face": "(0 1 -1 2)", "terminations": ["O, with Ba at 0.23 Å and LaO at 0.89 Å beneath it as cut", "O, with Ba at 0.16 Å beneath it as cut"]}, "method": {"name": "r²SCAN on a slab", "program": "dft"}, "notes": ["Those differ slightly, which adds to the error of any difference between the runs, and can by itself fail a check.", "The cut breaks 8.1 Ba–O (2.60 to 3.22 Å) and 4.8 La–O (2.32 to 2.37 Å) bonds per nm², for the two new faces together.", "The slab's two sides differ, so its energy and stress are their means, and any pair of numbers is in the order of the terminations.", "The slab is bare and stoichiometric. A learned potential (PET-OMat) chose its cut.", "The remaining notes are on the crystal's structure and ground state.", "The gap in r²SCAN is typically 20 to 30% too narrow, by our tests."], "caution": "Some of these results are doubtful; see the notes after them.", "values": {"mean_surface_energy_J_per_m2": null, "ionisation_energy_eV": null, "electron_affinity_eV": null}, "structure": {"cell": {"a": 6.364, "c": 27.08}, "sites": [["Ba", "3a", 0, 0, 0], ["Ba", "3a", 0, 0, 0.1722], ["Ba", "3a", 0, 0, 0.5729], ["La", "3a", 0, 0, 0.305], ["La", "3a", 0, 0, 0.4324], ["La", "3a", 0, 0, 0.7401], ["La", "3a", 0, 0, 0.8691], ["O", "9b", 0.0183, 0.6154, 0.0333], ["O", "9b", 0.0732, 0.3376, 0.92], ["O", "9b", 0.0776, 0.7357, 0.4791]], "relaxed_in": "r²SCAN", "starting_structure": "a calculated one from the Alexandria database", "slab": {"atoms": 64, "thickness_A": 20.4, "surface_cell": {"a": 6.36, "b": 9.75, "gamma": 90.0}}}, "ground_state": {"method": "r²SCAN", "program": "dft", "energy_above_hull_meV_per_atom": 55, "magnetic_order": "none"}, "notes_on_the_results": {"notes": ["As cut, the slab has an electric field inside, from a polar cut or from charge that passes between its sides, and it wasn't relaxed. Another termination of this face needn't have one. Such a field tilts a slab's levels, and makes its energy depend on its thickness. So its figures are unreliable, and none is given as a value."], "on_the_method": {"known_error": "None applies, since it gives no value."}}, "run_times": {"this_property": ["The learned potential PET-OMat, first guess at the structure, which DFT may not use (16 atoms): 8 s on 4 vCPUs (Intel Xeon).", "The learned potential PET-OMat, screening and relaxations of candidate slabs, 6 runs (at most 128 atoms): from 1.7 min (1 face) to 11 min (15 faces) on 16 vCPUs (AMD EPYC), summing to 26 min.", "r²SCAN single point, 2 runs (48 atoms, cell with vacuum): 77 s (16 k-points) and 3.3 min (81 k-points) on 16 vCPUs (AMD EPYC).", "r²SCAN single point, 4 runs (16 atoms): from 25 s (48 k-points) to 35 s (60 k-points) on 4 vCPUs (AMD EPYC), summing to 1.9 min.", "r²SCAN single point, 20 runs: from 20 s (32 atoms, 30 k-points) to 8.6 min (96 atoms, 30 k-points, cell with vacuum) on 16 vCPUs (AMD EPYC), summing to 54 min.", "r²SCAN single point, 3 runs (cell with vacuum): from 7.2 min (128 atoms, 27 k-points) to 8.7 min (160 atoms, 25 k-points) on 32 vCPUs (AMD EPYC), summing to 24 min.", "r²SCAN single point (16 atoms, 648 k-points): 53 s on 16 vCPUs (AMD EPYC).", "r²SCAN single point, 3 runs: from 12 s (16 atoms, 44 k-points) to 70 s (32 atoms, 28 k-points) on 4 vCPUs, summing to 1.9 min.", "r²SCAN single point with band energies (16 atoms, 25 k-points, bands at 1 k-point): 10 s on 4 vCPUs (AMD EPYC).", "HSE06 single point with band energies (16 atoms, 25 k-points, bands at 2 k-points): 17 s on 16 vCPUs (AMD EPYC).", "Together these used 36 vCPU-hours.", "These runs were for 11 cuts of its faces together."]}}